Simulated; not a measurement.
{"formula": "SnS", "space_group": "Pnma", "property": "sound speeds, the Debye temperature, and rough estimates of the thermal conductivity", "method": {"name": "Christoffel's equation for sound, starting from the crystal as relaxed in vdW-DF-cx", "program": "VASP 6.6.1", "run_in": "vdW-DF-cx", "by_quantity": ["Debye temperature, longitudinal speed of sound, transverse speed of sound: vdW-DF-cx, from the elastic constants"], "in_general": "The elastic constants, from strained cells in the ground state's own method, give the speeds and the Debye temperature. Cahill's model gives the conductivity of a glass, and Slack's formula a rough one for the crystal, with no scattering calculated and the anharmonicity guessed from Poisson's ratio. In our test on 51 measured crystals, with r²SCAN's elastic constants, Slack's was typically off by a factor of 2.6, either way. The ground state's own program gives the stresses. Our own scripts fit the elastic constants to them, and apply the published formulas."}, "structure": {"cell": {"a": 11.142, "b": 3.998, "c": 4.253}, "sites": [["Sn", "4c", 0.1185, 0.25, 0.11], ["S", "4c", 0.3531, 0.25, 0.0247]], "relaxed_in": "vdW-DF-cx", "starting_structure": "a measured one from the Crystallography Open Database"}, "values": {"longitudinal_sound_speed_of_a_polycrystal_in_km/s": 3.69, "shear_sound_speed_of_a_polycrystal_in_km/s": 2.17, "Debye_mean_of_the_sound_speeds_in_km/s": 2.36, "highest_sound_speed_in_any_direction_in_km/s": 4.4, "lowest_sound_speed_in_any_direction_in_km/s": 1.5, "acoustic_impedance_of_a_polycrystal_in_MRayl": 19.5, "Debye_temperature_from_the_elastic_constants_in_K": 244, "least_lattice_thermal_conductivity_at_300_K_by_Cahill's_model_in_W/(m_K)": 0.52, "lattice_thermal_conductivity_at_300_K_by_Slack's_formula_in_W/(m_K)": 4.1}, "notes_on_the_results": {"notes": ["Sound, from the elastic constants by VASP's vdW-DF-cx: in a polycrystal 3.69 km/s lengthwise and 2.17 in shear, from a bulk modulus of 38.7 GPa, a shear modulus of 24.8 GPa and a density of 5.29 g/cm³. Its acoustic impedance is 19.5 MRayl.", "The three waves' speeds in km/s are 3.67, 2.21 and 2.17 along a; 4.09, 2.95 and 2.21 along b; 2.95, 2.94 and 2.17 along c. Over all directions they range from 1.50 to 4.40.", "Debye temperature: 244 K, from a mean speed of 2.36 km/s, which is over the single crystal's directions and weights the slowest waves most.", "Cahill's model gives 0.52 W/(m K) at 300 K for the conductivity that its lattice would have as a glass, which is roughly the least that it could have.", "Slack's formula gives 4.1 W/(m K) at 300 K, for 8 atoms in the primitive cell and a Grüneisen parameter of 1.44, which is only guessed from Poisson's ratio, 0.24. No scattering of phonons was calculated."]}, "run_times": {"this_calculation": ["The learned potential PET-OMat, finite-difference Hessian to precondition DFT's relaxation, 7 runs (8 atoms): 9 to 11 s each on 4 vCPUs (Intel Xeon), summing to 70 s.", "VASP, vdW-DF-cx relaxation in a fixed cell for the elastic constants, 7 runs (8 atoms, 288 k-points): from 4.0 min to 5.8 min (both of those: 3 steps) on 16 vCPUs, summing to 34 min.", "Together these used 9.1 vCPU-hours."]}}